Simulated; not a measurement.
{"formula": "Dy2Ir3Ge5", "space_group": "Ibam", "property": "electric field gradients and quadrupole couplings", "method": {"name": "r²SCAN", "program": "our DFT code", "known_error": "These runs use's own PAW data, which differ from the ground state's."}, "notes": ["The gradients are for atoms at rest. Vzz is the tensor's principal value of largest size. A coupling is the size of eQVzz/h, for the isotope's tabulated quadrupole moment Q (Stone, IAEA, INDC(NDS)-0833, 2021). A site's number counts its element's sites in the structure's order.", "Spin–orbit coupling is left out, which can move the gradients at and beside Ir. In our tests it moved some heavy elements' by next to nothing, and Bi's in Bi₂Se₃ by over half.", "In our tests on five metals of lanthanides with 4f in the core, each relaxed in both codes, our DFT code's and VASP's gradients at atoms other than the lanthanide and Pt differed by up to a quarter, and small ones and their asymmetries by more.", "Any hyperfine field from the 4f moments of Dy is left out.", "The remaining notes are on the crystal's structure and ground state.", "Dy is calculated as trivalent, with its 4f electrons held in the core, so their moment and levels are left out. Its PAW file is pslibrary's, regenerated with an added f projector that was set by agreement with VASP.", "The ground state's values with spin–orbit coupling are our DFT code's without it, plus the changes that VASP finds in r²SCAN, since our DFT code can't add it with our PAW files that hold 4f electrons in the core."], "caution": "Some of these results are doubtful; see the notes after them.", "values": {"sites": {"Dy": {"Vzz_1e21_V_per_m2": null}, "Ir1": {"Vzz_1e21_V_per_m2": 15.5, "asymmetry": 0.89, "Vzz_axis": "along c", "isotope": "191Ir", "quadrupole_coupling_size_MHz": 307, "highest_NQR_line_MHz": 172}, "Ir2": {"Vzz_1e21_V_per_m2": -6.91, "asymmetry": 0.6, "Vzz_axis": "at 41° to its shortest bond (to Ge)", "isotope": "191Ir", "quadrupole_coupling_size_MHz": 136, "highest_NQR_line_MHz": 72.1}, "Ge1": {"Vzz_1e21_V_per_m2": 6.05, "asymmetry": 0.17, "isotope": "73Ge", "quadrupole_coupling_size_MHz": 28.7, "highest_NQR_line_MHz": 4.77}, "Ge2": {"Vzz_1e21_V_per_m2": 9.83, "asymmetry": 0.48, "isotope": "73Ge", "quadrupole_coupling_size_MHz": 46.6, "highest_NQR_line_MHz": 7.62}, "Ge3": {"Vzz_1e21_V_per_m2": -10.8, "asymmetry": 0.33, "isotope": "73Ge", "quadrupole_coupling_size_MHz": 51.2, "highest_NQR_line_MHz": 8.45}}}, "structure": {"cell": {"a": 10.201, "b": 11.693, "c": 5.989}, "sites": [["Dy", "8j", 0.225, 0.3659, 0], ["Ir", "4a", 0, 0, 0.25], ["Ir", "8j", 0.1119, 0.6422, 0], ["Ge", "4b", 0.5, 0, 0.25], ["Ge", "8g", 0, 0.2236, 0.25], ["Ge", "8j", 0.1615, 0.0983, 0]], "relaxed_in": "r²SCAN", "starting_structure": "a calculated one from the Materials Project"}, "ground_state": {"method": "r²SCAN", "program": "our DFT code", "energy_above_hull_meV_per_atom": 3, "magnetic_order_without_4f_moments": "none"}, "notes_on_the_results": {"notes": ["In 10²¹ V/m², Vzz comes out as +5.96 (asymmetry 0.96) at Dy. That isn't given as a value, since the 4f electrons are frozen as a round shell, which leaves out their own gradient.", "By Löwdin's projections in our DFT code, Ir1's d orbitals hold 8.07 electrons, and dxy + dx²−y² − (dxz + dyz)/2 − dz² is +0.09, with z along the axis of Vzz; Ir2's d orbitals hold 8.10 electrons, and dxy + dx²−y² − (dxz + dyz)/2 − dz² is +0.06, with z along the axis of Vzz. These counts move charge from anions to cations, so they compare only between sites with like neighbours, and to about 0.03 electron. A positive imbalance makes Vzz more positive, but uneven p orbitals, which aren't counted, often outweigh it.", "The gradient at Ir1 and Ir2 is less sure than the known error says.", "At Ge1, Ge2 and Ge3, a coarser mesh of k-points may change the gradient by up to a quarter, or by 0.04 × 10²¹ V/m² where it is small.", "Where the asymmetry is near 1, Vzz's sign and axis say little."]}, "run_times": {"this_property": ["Our DFT code, r²SCAN single point with electric field gradients (20 atoms, 576 k-points): 3.0 min on 4 vCPUs (Intel Xeon).", "Our DFT code, r²SCAN single point with electric field gradients on a coarser k-mesh as a check (20 atoms, 288 k-points): 2.9 min on 4 vCPUs (Intel Xeon).", "Our DFT code, r²SCAN single point (20 atoms, 288 k-points): 31 s on 16 vCPUs (AMD EPYC).", "Together these used 32 vCPU-minutes."]}}